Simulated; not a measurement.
{"formula": "KMgAsO4·6H2O", "space_group": "Pmn2_1", "property": "band gap", "method": {"name": "HSE06, without phonons or spin–orbit coupling, but for the values that name the coupling", "program": "dft"}, "notes": ["HSE06's band edges were sought on its k-mesh, at points where the ground state's bands lie at or near their edges, and where its own levels pointed to a narrower gap. So a place that symmetry doesn't fix is usually taken from those bands, and is only rough.", "Coordinates of k are in the reciprocal axes of the conventional cell."], "values": {"band_gap_eV": 5.97, "gap_type": "indirect", "valence_top_at": "near k = (0.38, 0.5, 0.06)", "conduction_bottom_at": "Γ", "least_direct_gap_eV": 6.02, "least_direct_gap_at": "Γ", "band_gap_with_spin_orbit_eV": 5.97}, "structure": {"cell": {"a": 7.19, "b": 6.21, "c": 10.773}, "sites": [["K", "2a", 0, 0.0976, -0.0052], ["Mg", "2a", 0, 0.1382, 0.3254], ["H", "4b", 0.1016, 0.7937, 0.4681], ["H", "4b", 0.1113, 0.4905, 0.1968], ["H", "4b", 0.1812, 0.8937, 0.6961], ["H", "4b", 0.1846, 0.6647, 0.9147], ["H", "4b", 0.1899, 0.2905, 0.5293], ["H", "4b", 0.2446, 0.865, 0.2054], ["As", "2a", 0, 0.501, 0.7235], ["O", "2a", 0, 0.3975, 0.2067], ["O", "2a", 0, 0.505, 0.8803], ["O", "2a", 0, 0.7542, 0.6654], ["O", "2a", 0, 0.8305, 0.4134], ["O", "4b", 0.1928, 0.3741, 0.6712], ["O", "4b", 0.2042, 0.0182, 0.2107], ["O", "4b", 0.2138, 0.2377, 0.4431]], "relaxed_in": "r²SCAN+rVV10", "starting_structure": "a calculated one from the Materials Project"}, "ground_state": {"method": "r²SCAN+rVV10", "program": "dft", "energy_above_hull_meV_per_atom": 22, "band_gap_eV": 4.68, "magnetic_order": "none"}, "notes_on_the_results": {"notes": ["Spin–orbit coupling doesn't change the gap in r²SCAN on this structure, and so is taken not to change HSE06's."], "on_the_method": {"known_error": "In our tests on crystals other than halides to which it gave 4 to 6 eV, HSE06 missed 14 measured band gaps by 0.4 eV on average, nearly always too narrow, and 28 edges of absorption by as much, either way."}}, "run_times": {"this_property": ["HSE06 single point with band energies (50 atoms, 18 k-points, bands at 7 k-points): 66 s on 16 vCPUs (AMD EPYC).", "r²SCAN single point (50 atoms, 24 k-points): 24 s on 4 vCPUs (AMD EPYC).", "r²SCAN single point (50 atoms, 90 k-points): 22 s on 16 vCPUs (AMD EPYC).", "r²SCAN single point with band energies, 2 runs (50 atoms, 24 k-points): 15 s (bands at 14 k-points) and 29 s (bands at 58 k-points) on 16 vCPUs (AMD EPYC).", "r²SCAN+SOC single point with band energies (50 atoms, 24 k-points, with a search for the band edges over many further k-points): 2.1 min on 16 vCPUs (AMD EPYC).", "Together these used 70 vCPU-minutes.", "Of these, the runs added for a study of the band edges with spin–orbit coupling (methods run: r²SCAN, r²SCAN+SOC) used 53 vCPU-minutes.", "A calculation may also rest on runs that weren't added for it."]}}